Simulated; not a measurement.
{"formula": "Li2BaAs2", "space_group": "I4/mmm", "property": "band gap", "method": {"name": "HSE06, without phonons or spin–orbit coupling, but for the values that name the coupling", "program": "dft", "known_error": "In our tests on 27 semiconductors to which it gave under 1 eV, HSE06 missed the measured gap by 0.2 eV on average."}, "notes": ["HSE06's band edges were sought on its k-mesh, at points where the ground state's bands lie at or near their edges, and where its own levels pointed to a narrower gap. So a place that symmetry doesn't fix is usually taken from those bands, and is only rough.", "Coordinates of k are in the reciprocal axes of the conventional cell."], "structure": {"cell": {"a": 4.547, "c": 10.667}, "sites": [["Li", "4d", 0, 0.5, 0.25], ["Ba", "2a", 0, 0, 0], ["As", "4e", 0, 0, 0.3815]], "relaxed_in": "r²SCAN", "starting_structure": "a calculated one from the Open Quantum Materials Database"}, "values": {"band_gap_eV": 0.61, "gap_type": "indirect", "valence_top_at": "near k = (0.24, 0, 1)", "conduction_bottom_at": "zone-boundary point k = (0.5, 0.5, 0.5)", "least_direct_gap_eV": 1.07, "least_direct_gap_at": "zone-boundary point k = (0, 0, 1)", "band_gap_with_spin_orbit_eV": 0.58}, "ground_state": {"method": "r²SCAN", "program": "dft", "energy_above_hull_meV_per_atom": 0, "band_gap_eV": 0.36, "magnetic_order": "none"}, "notes_on_the_results": {"notes": ["The gap with spin–orbit coupling is HSE06's, less the 0.03 eV that the coupling takes from the gap in r²SCAN on this structure."]}, "run_times": {"this_property": ["HSE06 single point with band energies (5 atoms, 147 k-points, bands at 6 k-points): 14 s on 16 vCPUs (Intel Xeon).", "r²SCAN+SOC single point with band energies (5 atoms, 147 k-points, with a search for the band edges over many further k-points): 9 s on 16 vCPUs (Intel Xeon).", "Together these used 6.1 vCPU-minutes.", "Of these, the runs added for a study of the band edges with spin–orbit coupling (methods run: r²SCAN+SOC) used 2.4 vCPU-minutes.", "A calculation may also rest on runs that weren't added for it."]}}